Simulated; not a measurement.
{"formula": "LaY2Mg3Ir2Pd", "space_group": "Amm2", "property": "plasma frequency and Fermi velocity", "method": {"name": "r²SCAN", "program": "The DFT code and BoltzTraP2 26.3.1", "known_error": "In our tests on 28 metals, its plasma frequencies missed the measured ones by 13% in the median and were mostly too high, most of all in the magnets Fe and FeSn, at 1.7 and 2.6 times the measured."}, "notes": ["BoltzTraP2 interpolated the bands from 1276 irreducible k-points. The sums over the Fermi surface are at 300 K, without spin–orbit coupling. The plasma frequency is Drude's, unscreened. All electrons are taken to have one mean free path λ, which isn't calculated. Correlations that make electrons heavier are left out."], "structure": {"cell": {"a": 4.033, "b": 12.818, "c": 7.462}, "sites": [["La", "2a", 0, 0, 0], ["Y", "4d", 0, 0.2088, 0.3677], ["Mg", "2b", 0.5, 0, 0.3377], ["Mg", "4e", 0.5, 0.1254, 0.6947], ["Ir", "4e", 0.5, 0.1691, 0.074], ["Pd", "2a", 0, 0, 0.5707]], "relaxed_in": "r²SCAN", "starting_structure": "a calculated one from the Open Quantum Materials Database"}, "values": {"plasma_frequency_eV": 2.92, "rms_fermi_velocity_1e5_m_per_s": 3.53, "resistivity_times_mean_free_path_1e-16_ohm_m2": 22.0, "lowest_plasma_frequency_eV": 2.53, "highest_plasma_frequency_eV": 3.49, "resistivity_times_mean_free_path_along_best_axis_1e-16_ohm_m2": 14.9, "resistivity_times_mean_free_path_along_worst_axis_1e-16_ohm_m2": 30.0}, "ground_state": {"method": "r²SCAN", "program": "dft", "energy_above_hull_meV_per_atom": 3, "magnetic_order": "none"}, "notes_on_the_results": {"notes": ["The plasma frequency is 3.49 eV along a, 2.65 along c and 2.53 along b, with a root mean square of 2.92. On their own k-mesh, these sums have 0.56 states per eV and atom at the Fermi level.", "The resistivity times λ is 14.9 × 10⁻¹⁶ Ω m² along a, 27.7 along c and 30.0 along b, with a harmonic mean of 22.0."]}, "run_times": {"this_property": ["r²SCAN single point with band energies (9 atoms, 224 k-points, bands at 81 k-points): 34 s on 4 vCPUs (AMD EPYC).", "r²SCAN single point with band energies, 6 runs (9 atoms, 224 k-points): from 16 s (bands at 189 k-points) to 43 s (bands at 1,276 k-points) on 16 vCPUs (AMD EPYC), summing to 2.8 min.", "BoltzTraP2, band interpolation and Boltzmann transport, 4 runs (9 atoms, 6 bands): from 4 s (81 irreducible k-points) to 11 s (1,276 irreducible k-points) on 4 vCPUs (Intel Xeon), summing to 25 s.", "Together these used 48 vCPU-minutes."]}}